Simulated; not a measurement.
{"formula": "SrAu4In", "space_group": "F-43m", "property": "plasma frequency and Fermi velocity", "method": {"name": "r²SCAN", "program": "The DFT code and BoltzTraP2 26.3.1", "known_error": "In our tests on 28 metals, its plasma frequencies missed the measured ones by 13% in the median and were mostly too high, most of all in the magnets Fe and FeSn, at 1.7 and 2.6 times the measured."}, "notes": ["BoltzTraP2 interpolated the bands from 897 irreducible k-points. The sums over the Fermi surface are at 300 K, without spin–orbit coupling. The plasma frequency is Drude's, unscreened. All electrons are taken to have one mean free path λ, which isn't calculated. Correlations that make electrons heavier are left out."], "values": {"plasma_frequency_eV": 4.94, "rms_fermi_velocity_1e5_m_per_s": 6.12, "resistivity_times_mean_free_path_1e-16_ohm_m2": 13.4}, "structure": {"cell": {"a": 7.999}, "sites": [["Sr", "4a", 0, 0, 0], ["Au", "16e", 0.6246, 0.6246, 0.6246], ["In", "4c", 0.25, 0.25, 0.25]], "relaxed_in": "r²SCAN", "starting_structure": "a calculated one from the Alexandria database"}, "ground_state": {"method": "r²SCAN", "program": "dft", "energy_above_hull_meV_per_atom": 91, "magnetic_order": "none"}, "notes_on_the_results": {"notes": ["On their own k-mesh, these sums have 0.53 states per eV and atom at the Fermi level."]}, "run_times": {"this_property": ["r²SCAN single point with band energies, 3 runs (6 atoms, 7×7×7 k-mesh): from 10 s (bands at 29 k-points) to 27 s (bands at 145 k-points) on 4 vCPUs (AMD EPYC), summing to 48 s.", "r²SCAN single point with band energies, 6 runs (6 atoms, 7×7×7 k-mesh): from 10 s (bands at 364 k-points) to 18 s (bands at 897 k-points) on 16 vCPUs (AMD EPYC), summing to 89 s.", "BoltzTraP2, band interpolation and Boltzmann transport, 5 runs (6 atoms, 3 bands): from 6 s (72 irreducible k-points) to 20 s (897 irreducible k-points) on 4 vCPUs (AMD EPYC), summing to 48 s.", "Together these used 30 vCPU-minutes."]}}